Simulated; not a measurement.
{"formula": "ScSI", "space_group": "Pmmn", "property": "relaxed structure and ground state", "method": {"name": "r²SCAN+D4", "program": "dft", "in_general": "The crystal is relaxed with density functional theory in a plane-wave PAW code, using r²SCAN+D4, with spin. That is r²SCAN, a meta-GGA functional, with the D4 correction for dispersion forces. DFT starts from a learned potential's guess (PET-MAD or PET-OMat) where that lies near the starting structure, and from the starting structure too where the guess goes far. A few collinear magnetic orders are tried wherever a moment survives, and the relaxation keeps the starting symmetry unless such an order lowers it. All this is at 0 K, for perfectly ordered crystals, without zero-point energy, spin–orbit coupling or a Hubbard U. D4 adds an attraction between pairs of atoms, whose strength goes by their elements, their numbers of neighbours and their estimated charges, and a term for triples. For many elements the pairs' strength can change abruptly with the number of neighbours, which put steps of up to 40 meV per atom in the energies of their measured crystals as we scaled the cells. Such steps turned up with Be, Na, Mg, K, Ca, Cr, Mn, Fe, Co, Ni, Rb, Sr, Tc, Ru, Pd, In, Sn, Cs, Ba, Eu, Re, Os, Tl and Pb, though seldom with some of them. Smaller ones, of up to about 7 meV per atom, also turned up with some of the other elements, most often Mo and W.", "caveats": ["Spin–orbit coupling, which is left out, may narrow this gap. In our tests on 207 iodides, pooled over methods from PBE and r²SCAN to hybrids and G₀W₀, it took 0.2 eV off the gap in the median, and up to 0.5."]}, "values": {"volume_Å3_per_atom": 29.96, "density_g_per_cm3": 3.77, "formation_energy_eV_per_atom": -1.892, "band_gap_eV": 2.04, "least_direct_gap_eV": 2.08, "magnetic_order": "none"}, "structure": {"origin_choice": 2, "cell": {"a": 3.907, "b": 5.068, "c": 9.078}, "sites": [["Sc", "2a", 0.25, 0.25, 0.1112], ["S", "2b", 0.25, 0.75, 0.0744], ["I", "2b", 0.25, 0.75, 0.6557]], "relaxed_in": "r²SCAN+D4", "starting_structure": "a calculated one, made by putting other elements into a structure from the Materials Project or the Crystallography Open Database and relaxing it with the learned potential PET-OMat", "before_relaxation": {"space_group": "Pmmn", "origin_choice": 2, "cell": {"a": 3.927, "b": 5.105, "c": 10.147}, "sites": [["Sc", "2a", 0.25, 0.25, 0.0992], ["S", "2b", 0.25, 0.75, 0.0671], ["I", "2b", 0.25, 0.75, 0.6909]]}}, "notes_on_the_results": {"notes": ["Relaxed ScSI: space group Pmmn, 6 atoms in the primitive cell, 29.96 Å³ per atom, 3.77 g/cm³", "Neighbours: Sc has 4 S (2 at 2.56 and 2 at 2.58 Å) and 2 I at 2.88 Å [ScS₄I₂ octahedron, angles 85 to 98°]. S has 4 Sc (2 at 2.56 and 2 at 2.58 Å). I has 2 Sc at 2.88 Å (85° apart). The shortest Sc–Sc distance is 3.78 Å.", "The strongest bonds, judged by their lengths, form layers, and the shortest contact between those is I–I at 4.27 Å.", "DFT ends in this structure both from the starting structure and from a learned potential's guess.", "Formation energy: −1.892 eV per atom, from hcp Sc (space group P6_3/mmc, ferromagnetic in r²SCAN+D4, unlike the real metal; the moments lower it by about 40 meV per atom), orthorhombic S₈ (space group Fddd) and solid I₂ (space group Cmce).", "Magnetism: no moments survive from a start with parallel spins.", "Band gap (r²SCAN+D4): 2.04 eV, indirect, from Γ to a point near k = (0.17, 0, 0.5). The least direct gap is 2.08 eV, at Γ. Spin–orbit coupling, which is left out, may narrow this gap. In our tests on 207 iodides, pooled over methods from PBE and r²SCAN to hybrids and G₀W₀, it took 0.2 eV off the gap in the median, and up to 0.5. Here k is in the reciprocal axes of the conventional cell."]}, "run_times": {"this_calculation": ["r²SCAN+D4 single point, 2 runs (6 atoms, 48 k-points, spin-polarised): 5 to 6 s each on 4 vCPUs (AMD EPYC).", "r²SCAN+D4 relaxation, 4 runs (6 atoms): from 4 s (36 k-points, 3 steps) to 10 s (210 k-points, 4 steps) on 4 vCPUs (AMD EPYC), summing to 28 s.", "r²SCAN+D4 single point with band energies, 3 runs (6 atoms, 60 k-points): from 3 s (bands at 7 k-points) to 7 s (bands at 85 k-points) on 4 vCPUs (AMD EPYC), summing to 15 s.", "Together these used 3.6 vCPU-minutes."]}}